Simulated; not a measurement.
{"formula": "MgWO4", "space_group": "P2/c", "property": "how the gap and the moments change with volume and pressure", "method": {"name": "a calculation under pressure, starting from the crystal as relaxed in r²SCAN+rVV10", "program": "our DFT code", "run_in": "r²SCAN+rVV10", "as_run": ["Our DFT code calculated the response to pressure, in r²SCAN+rVV10."], "in_general": "The crystal is held at 2% less and more volume, or 1% if its gap is narrow, with its shape and atoms relaxed, in the ground state's own method and magnetic order. The gap is that method's own, and not a hybrid's. No slope counts where the two sides differ widely, as when another band edge or spin state takes over. Our DFT code or VASP gives each cell's forces, stress, moments and levels. Our DFT code relaxes the atoms, and our own scripts do so for VASP, whose stress they correct for its cutoff. They also choose the cells and take differences."}, "values": {"gap's_slope_with_the_logarithm_of_the_volume_in_eV": -0.99, "gap's_slope_with_pressure_in_meV_per_GPa": 6.4, "least_direct_gap's_slope_with_the_logarithm_of_the_volume_in_eV": -1.24, "growth_of_the_moments_for_1%_more_volume_in_%": null, "bulk_modulus_under_hydrostatic_pressure_in_GPa": 154}, "structure": {"cell": {"a": 4.668, "b": 5.666, "c": 4.91, "beta": 90.44}, "sites": [["Mg", "2e", 0, 0.1709, 0.25], ["W", "2f", 0.5, 0.6831, 0.25], ["O", "4g", 0.2427, 0.1216, 0.5988], ["O", "4g", 0.2829, 0.3929, 0.0638]], "relaxed_in": "r²SCAN+rVV10", "starting_structure": "a measured one from the Crystallography Open Database"}, "notes_on_the_results": {"notes": ["Our DFT code calculated the response to pressure, in r²SCAN+rVV10.", "Under pressure: with 2% less and more volume (steps of 0.02 in ln V), and the shape and atoms relaxed, the pressure changes by +3.23 and −2.93 GPa, which is a bulk modulus of 154 GPa. Each 1% of volume changes a by 0.37%, b by 0.37% and c by 0.26%.", "The r²SCAN+rVV10 gap changes by +20 meV when squeezed and by −20 meV when stretched, so dE/d ln V is −0.99 eV and dE/dP is 6.4 meV per GPa.", "The least direct gap changes by +25 meV when squeezed and by −25 meV when stretched, so its dE/d ln V is −1.24 eV and its dE/dP is 8.0 meV per GPa."]}, "run_times": {"this_calculation": ["Our DFT code, r²SCAN+rVV10 relaxation in a fixed cell, 7 runs (12 atoms, 300 k-points): from 9 s (1 step) to 85 s (6 steps) on 16 vCPUs, summing to 4.2 min.", "Our DFT code, r²SCAN+rVV10 single point with band energies (12 atoms, 72 k-points, bands at 76 k-points): 10 s on 4 vCPUs (Intel Xeon).", "Our DFT code, r²SCAN+rVV10 single point with band energies, 2 runs (12 atoms, 72 k-points, bands at 97 k-points): 8 s each on 16 vCPUs (Intel Xeon).", "Together these used 72 vCPU-minutes."]}}